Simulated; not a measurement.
{"formula": "In5Ga2Sn2", "space_group": "C2/m", "property": "orbital make-up of the electronic states", "method": {"name": "r²SCAN, with Löwdin's projections of the states", "program": "our DFT code", "known_error": "In our tests on 61 crystals, our DFT code and VASP agreed within 0.05 eV on a centre and 1 point on a share nine times in ten, but another choice of orbitals often changes a share by 10 to 60% of itself, and typically moves a centre by 0.1 eV, or by 0.3 for an early metal's d and 0.7 for a metal's p."}, "notes": ["Our DFT code projects the states on free atoms' orbitals, made orthogonal by Löwdin's method, and our own script averages over energy, so counts and shares are approximate.", "A shell's centre is the mean energy of the middle 80% of its filled states, over all its element's atoms, and its marks are the means around their 10% and 90% points. Its count includes its share of the bonds, so a formally empty shell has one too.", "Energies are from the Fermi level, and states are counted down to −17 eV. A shell may have gaps between its marks, so its centre is a mean and needn't be a level. Weight in a distant band can pull a mark far out, and the centre too.", "Densities of states are of both spins, and are converged to about 5%, except beside narrow peaks and in dips. Those at the Fermi level are averaged over about 0.1 eV, so beside a steep edge they take in its tail.", "The rest of the states lies in shells that aren't named, such as most elements' outer s, or in no orbital, as between the atoms.", "These states are calculated without spin–orbit coupling, which would split In 5p and Sn 5p.", "The remaining notes are on the crystal's structure and ground state.", "r²SCAN puts grey tin, the reference for Sn, about 0.1 eV per atom too far below white tin, the metal (against the real difference in Mehl et al., arXiv:2010.07168). So a metal's formation energy can be about 0.1 eV too high for each Sn atom, as our fit to measured intermetallics also finds, with a wide scatter. That changes its energy above the hull only where elemental Sn is a competing phase."], "values": {"filled_shells": {"In 5s": {"electrons_per_atom": 1.2, "centre_eV": -4.8, "lower_mark_eV": -8.8, "upper_mark_eV": -1.2}, "In 5p": {"electrons_per_atom": 1.7, "centre_eV": -3.67, "lower_mark_eV": -8.6, "upper_mark_eV": -0.6}, "Ga 4s": {"electrons_per_atom": 1.2, "centre_eV": -6.16, "lower_mark_eV": -9.5, "upper_mark_eV": -1.9}, "Ga 4p": {"electrons_per_atom": 2.2, "centre_eV": -3.42, "lower_mark_eV": -7.7, "upper_mark_eV": -0.6}, "Sn 5s": {"electrons_per_atom": 1.5, "centre_eV": -6.61, "lower_mark_eV": -9.6, "upper_mark_eV": -1.9}, "Sn 5p": {"electrons_per_atom": 2.4, "centre_eV": -2.94, "lower_mark_eV": -7.1, "upper_mark_eV": -0.6}}, "states_at_the_fermi_level_per_eV_per_atom": 0.34, "mean_states_per_eV_per_atom_in_ranges_from_the_fermi_level": {"−1.5 to 0 eV": 0.44, "−0.3 to 0 eV": 0.38, "0 to 0.3 eV": 0.37, "0 to 1.5 eV": 0.44}, "shares_at_the_fermi_level_percent": {"In 5p": 37, "Sn 5p": 20, "Ga 4p": 18, "In 5s": 15, "Sn 5s": 4, "Ga 4s": 4, "the rest": 2}, "states_at_the_fermi_level_per_eV_per_atom_of_its_element": {"In 5s": 0.091, "In 5p": 0.23, "Ga 4s": 0.055, "Ga 4p": 0.27, "Sn 5s": 0.066, "Sn 5p": 0.3}}, "structure": {"cell": {"a": 13.598, "b": 4.523, "c": 7.7, "beta": 97.04}, "sites": [["In", "2a", 0, 0, 0], ["In", "4i", 0.148, 0, 0.5494], ["In", "4i", 0.3315, 0, 0.9207], ["Ga", "4i", 0.2468, 0, 0.2571], ["Sn", "4i", 0.466, 0, 0.291]], "relaxed_in": "r²SCAN", "starting_structure": "a calculated one from the Alexandria database"}, "ground_state": {"method": "r²SCAN", "program": "our DFT code", "energy_above_hull_meV_per_atom": 71, "magnetic_order": "none"}, "notes_on_the_results": {"notes": ["Within 1.5 eV of the Fermi level the density of states, per eV and atom and averaged over about 0.1 eV, is highest (0.52) at −1.40 eV. Within 1.5 eV of the Fermi level it is lowest (0.33) at −0.05 eV."]}, "run_times": {"this_property": ["Our DFT code, r²SCAN single point with density of states (9 atoms, 320 k-points, 2,025-point k-mesh for the density of states): 57 s on 16 vCPUs (Intel Xeon)."]}}